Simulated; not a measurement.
{"formula": "CuIn2F8", "space_group": "C2/m", "property": "magnetic ground state among collinear orders", "method": {"name": "r²SCAN", "program": "dft", "known_error": "On insulators without a U in our tests, it told rightly whether a magnet has a net moment or is an antiferromagnet in 124 of 135, missed measured ordered moments by 0.4 μB on average, and gave an order to 9 of 22 that really have none. Its competing phases and elements may have used any of our builds. Put on one zero, their energies agreed within 0.13 meV per atom in nine of ten, but about one magnetic run in fifty ended in another state."}, "notes": ["The moments are spins alone, and a site's is that within a sphere whose radius is about 0.4 of its atom's shortest bond.", "A label such as F1 counts that element's sites, in the structure's order."], "caution": "Some of these results are doubtful; see the notes after them.", "values": {"magnetic_order": "antiferromagnetic", "kind_of_order_is_decided_in_this_method": true, "net_moment_μB_per_formula_unit": 0.0, "site_moments_μB": {"Cu": [0.78, -0.78], "F1": [0.05, -0.05]}, "list_of_orders": [{"order": "the ground state's order (spins opposed in all of the Cu–Cu pairs at 4.90 Å and all at 5.51 Å)", "energy_meV_per_magnetic_atom": -1.9}, {"order": "spins opposed in none of the Cu–Cu pairs at 4.90 Å and all at 5.51 Å", "energy_meV_per_magnetic_atom": -1.4}, {"order": "spins opposed in all of the Cu–Cu pairs at 4.90 Å and half at 5.51 Å", "energy_meV_per_magnetic_atom": -1.1}, {"order": "spins opposed in none of the Cu–Cu pairs at 4.90 Å and half at 5.51 Å", "energy_meV_per_magnetic_atom": -0.7}, {"order": "parallel spins", "energy_meV_per_magnetic_atom": 0}]}, "structure": {"cell": {"a": 8.783, "b": 6.642, "c": 4.905, "beta": 104.18}, "sites": [["Cu", "2a", 0, 0, 0], ["In", "4i", 0.3195, 0, 0.5715], ["F", "4i", 0.1418, 0, 0.7786], ["F", "4i", 0.4348, 0, 0.2397], ["F", "8j", 0.1504, 0.196, 0.2823]], "relaxed_in": "r²SCAN", "starting_structure": "a calculated one from the Alexandria database"}, "ground_state": {"method": "r²SCAN", "program": "dft", "energy_above_hull_meV_per_atom": 31}, "notes_on_the_results": {"notes": ["By their coarse meshes of k-points, the list's energies can be several meV off.", "Spins are opposed in all of the Cu–Cu pairs at 4.90 Å and in all at 5.51 Å.", "This is the lowest state found from seven collinear starts. The list's distances and energies, per Cu, are from rougher runs with fewer k-points, on the structure relaxed from parallel spins. With the full k-points, and relaxed only where that promised a gain, this state lies 1.9 meV per Cu below parallel spins. Relaxing this order promised next to no gain, so its structure is the one to which the parallel start relaxed. The list leaves out further states, from −0.2 up.", "Without a U, the gap in r²SCAN of a compound with moments on an open d shell can be several times too narrow."]}}